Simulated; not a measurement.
{"formula": "MnV2O6", "space_group": "P-31m", "property": "effective masses", "method": {"name": "r²SCAN+U without spin–orbit coupling or phonons, as the bare bands' conductivity masses, averaged over each edge's carriers at 300 K", "program": "The DFT code and BoltzTraP2 26.3.1"}, "notes": ["A carrier's mass is the harmonic mean over directions.", "The distance to the next band is the least at one k-point, among the states within 0.1 eV of the edge.", "The moments are held in their order, which a real crystal may have lost at 300 K. Another order, even of nearly the same energy, can halve or double a heavy mass.", "These masses can depend strongly on the U, and with the same U two codes differed by a quarter in one of our tests. Real carriers in such a crystal may hop as small polarons, which are left out.", "The remaining notes are on the crystal's structure and ground state.", "In our tests on oxides of divalent Mn or Ni, the gap in r²SCAN with a U was mostly too narrow, by up to 1.8 eV.", "r²SCAN+U can choose the wrong magnetic order, or give one to a crystal that really has none."], "caution": "Some of these results are doubtful; see the notes after them.", "structure": {"cell": {"a": 4.855, "c": 4.514}, "sites": [["Mn", "1a", 0, 0, 0], ["V", "2d", "1/3", "2/3", 0.5], ["O", "6k", 0.358, 0, 0.2726]], "relaxed_in": "r²SCAN+U (U = 1.7 eV on Mn and 1 eV on V)", "starting_structure": "a calculated one from the Open Quantum Materials Database"}, "values": {"electron_mass_mₑ": 4.6, "electron_masses_by_direction_mₑ": {"in the ab plane": 3.3, "along c": 25}, "electron_density_of_states_mass_mₑ": 9.0, "effective_density_of_conduction_states_at_300_K_per_cm3": 6.8e+20, "distance_to_the_next_conduction_band_of_its_spin_eV": 0.03, "hole_mass_mₑ": 3.4, "hole_masses_by_direction_mₑ": {"in the ab plane": 3.4, "along c": 3.6}, "hole_density_of_states_mass_mₑ": 11, "effective_density_of_valence_states_at_300_K_per_cm3": 9.5e+20, "distance_to_the_next_valence_band_of_its_spin_eV": 0.0}, "ground_state": {"method": "r²SCAN+U", "program": "dft", "energy_above_hull_meV_per_atom": 75, "magnetic_order": "antiferromagnetic"}, "notes_on_the_results": {"notes": ["The magnetic cell is twice as large as the crystal's primitive cell. That folds the bands, so the next band can be the same one, brought from another wavevector.", "The remaining notes are on the crystal's structure and ground state.", "The crystal lies 75 meV per atom above another structure of this formula, a measured one (COD 2002874) in space group C2/m."], "on_the_method": {"known_error": "We have no test on magnets or on bands as narrow as its electrons' and holes', whose masses depend strongly on the functional and the U, and whose real carriers often hop as small polarons."}}, "run_times": {"this_property": ["r²SCAN+U single point with band energies, 6 runs (18 atoms, 256 k-points, spin-polarised): from 14 s (bands at 1 k-point) to 40 s (bands at 320 k-points) on 16 vCPUs, summing to 2.3 min.", "BoltzTraP2, band interpolation and Boltzmann transport (18 atoms, 16 bands, 331 irreducible k-points): 8 s on 4 vCPUs (AMD EPYC).", "Together these used 37 vCPU-minutes."]}}